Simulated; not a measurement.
{"series": "Core levels of the products of the adsorption of Si2Cl6 on monoclinic HfO₂(-111)", "what_changes": "how the surface is ended", "about": "These values are gathered from the members' own records, and the series may have further members that aren't given here. A pair of members is compared in the methods that have both. The methods disagree on it if two put it in opposite orders, each by more than any stated margin, and it's otherwise too close to tell if one is within that margin. Signs are counted likewise. A percentage is null where the mean size is within the margin. Agreement between methods doesn't show that they're right.", "quantities": [{"quantity": "Si 2p3/2 binding energy from the clean face's vacuum level, in eV", "methods_and_checks": ["Plane-wave PAW DFT in VASP 6.6.1, as the difference of total energies with and without a core hole, corrected on a surface for the hole's periodic images. Each functional takes the same structure, which r²SCAN+rVV10 in our DFT code relaxed, mostly from a learned potential's proposal. Each element's binding energies are tied to one measured line, so the functionals' agreement on their size shows little, and it's their changes between members that test them. The runs have a frozen core, and on our test molecules r²SCAN's 2p shifts of Al, Si, P and S were on average 6 to 7% larger than all-electron PySCF's, by up to 0.6 eV, and some metals' were off by as large a share or more. A small shift whose initial- and final-state parts nearly cancel can be off by a larger one. A member with unlike atoms of an element gives the sort that its note names. Unless the quantity names an element, that atom can be of another element from one member to the next, as the one that binds comes first. Outside metals each face has its own zero, its vacuum level, so a change of binding energy between faces includes that of their potentials, and spectra wouldn't show it as it stands. Members can differ in their site and coverage, and their own records have the known errors."], "members": [{"member": "bare monoclinic HfO₂(-111)", "note": "2p3/2 of Si in Cl4Si2, bonded to 2 Cl and Si, and to O of the surface; its sort is unchecked against measurements", "r²SCAN": 108.02, "HSE06": 108.15, "PBEsol": 107.87}, {"member": "hydroxylated monoclinic HfO₂(-111), with 2.3 terminal OH and 2.3 bridging OH per nm²", "note": "2p3/2 of Si in Cl5Si2, bonded to 3 Cl and Si, and to O of the surface; its sort is unchecked against measurements", "r²SCAN": 107.56, "HSE06": 107.71, "PBEsol": 107.4}, {"member": "hydroxylated monoclinic HfO₂(-111), with 2.3 terminal OH, 2.3 bridging OH and 2.3 H₂O per nm²", "note": "2p3/2 of Si in Cl4Si2, bonded to Cl and Si, and to 2 O of the surface; its sort is unchecked against measurements", "r²SCAN": 107.18, "HSE06": 107.31, "PBEsol": 107.02}], "agreement": {"margin": 0.1, "all methods": {"on_each_member's_sign": {"agree": 3, "disagree": 0}, "on_each_pair's_order": {"agree": 3, "disagree": 0}}, "HSE06 against r²SCAN": {"on_each_member's_sign": {"agree": 3, "disagree": 0}, "on_each_pair's_order": {"agree": 3, "disagree": 0}, "mean_difference": 0.137, "mean_absolute_difference_as_percent_of_the_mean_size": 0.1, "mean_absolute_difference_in_changes_between_members_as_percent_of_their_mean_size": 2.4}, "PBEsol against r²SCAN": {"on_each_member's_sign": {"agree": 3, "disagree": 0}, "on_each_pair's_order": {"agree": 3, "disagree": 0}, "mean_difference": -0.157, "mean_absolute_difference_as_percent_of_the_mean_size": 0.1, "mean_absolute_difference_in_changes_between_members_as_percent_of_their_mean_size": 1.2}}}, {"quantity": "shift from free Si2Cl6's Si bonded to 3 Cl and Si, in eV", "methods_and_checks": ["Plane-wave PAW DFT in VASP 6.6.1, as the difference of total energies with and without a core hole, corrected on a surface for the hole's periodic images. Each functional takes the same structure, which r²SCAN+rVV10 in our DFT code relaxed, mostly from a learned potential's proposal. Each element's binding energies are tied to one measured line, so the functionals' agreement on their size shows little, and it's their changes between members that test them. The runs have a frozen core, and on our test molecules r²SCAN's 2p shifts of Al, Si, P and S were on average 6 to 7% larger than all-electron PySCF's, by up to 0.6 eV, and some metals' were off by as large a share or more. A small shift whose initial- and final-state parts nearly cancel can be off by a larger one. A member with unlike atoms of an element gives the sort that its note names. Unless the quantity names an element, that atom can be of another element from one member to the next, as the one that binds comes first. Outside metals each face has its own zero, its vacuum level, so a change of binding energy between faces includes that of their potentials, and spectra wouldn't show it as it stands. Members can differ in their site and coverage, and their own records have the known errors."], "members": [{"member": "bare monoclinic HfO₂(-111)", "note": "2p3/2 of Si in Cl4Si2, bonded to 2 Cl and Si, and to O of the surface; counted from free Si2Cl6's Si bonded to 3 Cl and Si; its sort is unchecked against measurements", "r²SCAN": -1.16, "HSE06": -1.15, "PBEsol": -1.18}, {"member": "hydroxylated monoclinic HfO₂(-111), with 2.3 terminal OH and 2.3 bridging OH per nm²", "note": "2p3/2 of Si in Cl5Si2, bonded to 3 Cl and Si, and to O of the surface; counted from free Si2Cl6's Si bonded to 3 Cl and Si; its sort is unchecked against measurements", "r²SCAN": -1.63, "HSE06": -1.59, "PBEsol": -1.65}, {"member": "hydroxylated monoclinic HfO₂(-111), with 2.3 terminal OH, 2.3 bridging OH and 2.3 H₂O per nm²", "note": "2p3/2 of Si in Cl4Si2, bonded to Cl and Si, and to 2 O of the surface; counted from free Si2Cl6's Si bonded to 3 Cl and Si; its sort is unchecked against measurements", "r²SCAN": -2.0, "HSE06": -1.98, "PBEsol": -2.03}], "agreement": {"margin": 0.1, "all methods": {"on_each_member's_sign": {"agree": 3, "disagree": 0}, "on_each_pair's_order": {"agree": 3, "disagree": 0}}, "HSE06 against r²SCAN": {"on_each_member's_sign": {"agree": 3, "disagree": 0}, "on_each_pair's_order": {"agree": 3, "disagree": 0}, "mean_difference": 0.0233, "mean_absolute_difference_as_percent_of_the_mean_size": 1.5, "mean_absolute_difference_in_changes_between_members_as_percent_of_their_mean_size": 3.6}, "PBEsol against r²SCAN": {"on_each_member's_sign": {"agree": 3, "disagree": 0}, "on_each_pair's_order": {"agree": 3, "disagree": 0}, "mean_difference": -0.0233, "mean_absolute_difference_as_percent_of_the_mean_size": 1.5, "mean_absolute_difference_in_changes_between_members_as_percent_of_their_mean_size": 1.2}}}, {"quantity": "Cl 2p3/2 binding energy from the clean face's vacuum level, in eV", "methods_and_checks": ["Plane-wave PAW DFT in VASP 6.6.1, as the difference of total energies with and without a core hole, corrected on a surface for the hole's periodic images. Each functional takes the same structure, which r²SCAN+rVV10 in our DFT code relaxed, mostly from a learned potential's proposal. Each element's binding energies are tied to one measured line, so the functionals' agreement on their size shows little, and it's their changes between members that test them. The runs have a frozen core, and on our test molecules r²SCAN's 2p shifts of Al, Si, P and S were on average 6 to 7% larger than all-electron PySCF's, by up to 0.6 eV, and some metals' were off by as large a share or more. A small shift whose initial- and final-state parts nearly cancel can be off by a larger one. A member with unlike atoms of an element gives the sort that its note names. Unless the quantity names an element, that atom can be of another element from one member to the next, as the one that binds comes first. Outside metals each face has its own zero, its vacuum level, so a change of binding energy between faces includes that of their potentials, and spectra wouldn't show it as it stands. Members can differ in their site and coverage, and their own records have the known errors."], "members": [{"member": "bare monoclinic HfO₂(-111)", "note": "2p3/2 of Cl, bonded to 2 Hf of the surface; its sort is unchecked against measurements", "r²SCAN": 203.47, "HSE06": 203.46, "PBEsol": 203.52}, {"member": "hydroxylated monoclinic HfO₂(-111), with 2.3 terminal OH and 2.3 bridging OH per nm²", "note": "2p3/2 of Cl, bonded to Hf of the surface; its sort is unchecked against measurements", "r²SCAN": 202.72, "HSE06": 202.7, "PBEsol": 202.81}, {"member": "hydroxylated monoclinic HfO₂(-111), with 2.3 terminal OH, 2.3 bridging OH and 2.3 H₂O per nm²", "note": "2p3/2 of Cl, bonded to Hf of the surface; the mean of 1 at 202.64 and 1 at 203.16 in r²SCAN; its sort is unchecked against measurements", "r²SCAN": 202.9, "HSE06": 202.89, "PBEsol": 202.97}], "agreement": {"margin": 0.1, "all methods": {"on_each_member's_sign": {"agree": 3, "disagree": 0}, "on_each_pair's_order": {"agree": 3, "disagree": 0}}, "HSE06 against r²SCAN": {"on_each_member's_sign": {"agree": 3, "disagree": 0}, "on_each_pair's_order": {"agree": 3, "disagree": 0}, "mean_difference": -0.0133, "mean_absolute_difference_as_percent_of_the_mean_size": 0.0, "mean_absolute_difference_in_changes_between_members_as_percent_of_their_mean_size": 1.3}, "PBEsol against r²SCAN": {"on_each_member's_sign": {"agree": 3, "disagree": 0}, "on_each_pair's_order": {"agree": 3, "disagree": 0}, "mean_difference": 0.07, "mean_absolute_difference_as_percent_of_the_mean_size": 0.0, "mean_absolute_difference_in_changes_between_members_as_percent_of_their_mean_size": 5.3}}}, {"quantity": "shift from free Si2Cl6's Cl bonded to Si, in eV", "methods_and_checks": ["Plane-wave PAW DFT in VASP 6.6.1, as the difference of total energies with and without a core hole, corrected on a surface for the hole's periodic images. Each functional takes the same structure, which r²SCAN+rVV10 in our DFT code relaxed, mostly from a learned potential's proposal. Each element's binding energies are tied to one measured line, so the functionals' agreement on their size shows little, and it's their changes between members that test them. The runs have a frozen core, and on our test molecules r²SCAN's 2p shifts of Al, Si, P and S were on average 6 to 7% larger than all-electron PySCF's, by up to 0.6 eV, and some metals' were off by as large a share or more. A small shift whose initial- and final-state parts nearly cancel can be off by a larger one. A member with unlike atoms of an element gives the sort that its note names. Unless the quantity names an element, that atom can be of another element from one member to the next, as the one that binds comes first. Outside metals each face has its own zero, its vacuum level, so a change of binding energy between faces includes that of their potentials, and spectra wouldn't show it as it stands. Members can differ in their site and coverage, and their own records have the known errors."], "members": [{"member": "bare monoclinic HfO₂(-111)", "note": "2p3/2 of Cl, bonded to 2 Hf of the surface; counted from free Si2Cl6's Cl bonded to Si; its sort is unchecked against measurements", "r²SCAN": -2.99, "HSE06": -3.0, "PBEsol": -2.9}, {"member": "hydroxylated monoclinic HfO₂(-111), with 2.3 terminal OH and 2.3 bridging OH per nm²", "note": "2p3/2 of Cl, bonded to Hf of the surface; counted from free Si2Cl6's Cl bonded to Si; its sort is unchecked against measurements", "r²SCAN": -3.73, "HSE06": -3.76, "PBEsol": -3.61}, {"member": "hydroxylated monoclinic HfO₂(-111), with 2.3 terminal OH, 2.3 bridging OH and 2.3 H₂O per nm²", "note": "2p3/2 of Cl, bonded to Hf of the surface; the mean of 1 at -3.82 and 1 at -3.30 in r²SCAN; counted from free Si2Cl6's Cl bonded to Si; its sort is unchecked against measurements", "r²SCAN": -3.56, "HSE06": -3.58, "PBEsol": -3.45}], "agreement": {"margin": 0.1, "all methods": {"on_each_member's_sign": {"agree": 3, "disagree": 0}, "on_each_pair's_order": {"agree": 3, "disagree": 0}}, "HSE06 against r²SCAN": {"on_each_member's_sign": {"agree": 3, "disagree": 0}, "on_each_pair's_order": {"agree": 3, "disagree": 0}, "mean_difference": -0.02, "mean_absolute_difference_as_percent_of_the_mean_size": 0.6, "mean_absolute_difference_in_changes_between_members_as_percent_of_their_mean_size": 2.7}, "PBEsol against r²SCAN": {"on_each_member's_sign": {"agree": 3, "disagree": 0}, "on_each_pair's_order": {"agree": 3, "disagree": 0}, "mean_difference": 0.107, "mean_absolute_difference_as_percent_of_the_mean_size": 3.1, "mean_absolute_difference_in_changes_between_members_as_percent_of_their_mean_size": 4.1}}}, {"quantity": "shift from the substrate's own line, of a surface atom that the species has changed, in eV", "methods_and_checks": ["Plane-wave PAW DFT in VASP 6.6.1, as the difference of total energies with and without a core hole, corrected on a surface for the hole's periodic images. Each functional takes the same structure, which r²SCAN+rVV10 in our DFT code relaxed, mostly from a learned potential's proposal. Each element's binding energies are tied to one measured line, so the functionals' agreement on their size shows little, and it's their changes between members that test them. The runs have a frozen core, and on our test molecules r²SCAN's 2p shifts of Al, Si, P and S were on average 6 to 7% larger than all-electron PySCF's, by up to 0.6 eV, and some metals' were off by as large a share or more. A small shift whose initial- and final-state parts nearly cancel can be off by a larger one. A member with unlike atoms of an element gives the sort that its note names. Unless the quantity names an element, that atom can be of another element from one member to the next, as the one that binds comes first. Outside metals each face has its own zero, its vacuum level, so a change of binding energy between faces includes that of their potentials, and spectra wouldn't show it as it stands. Members can differ in their site and coverage, and their own records have the known errors."], "members": [{"member": "bare monoclinic HfO₂(-111)", "note": "4f7/2 of surface Hf bonded to 6 O, and to Cl of the species; its sort is unchecked against measurements", "r²SCAN": 0.14, "HSE06": 0.17, "PBEsol": 0.12}, {"member": "hydroxylated monoclinic HfO₂(-111), with 2.3 terminal OH and 2.3 bridging OH per nm²", "note": "4f7/2 of surface Hf bonded to 6 O, and to Cl of the species; its sort is unchecked against measurements", "r²SCAN": 0.19, "HSE06": 0.23, "PBEsol": 0.16}, {"member": "hydroxylated monoclinic HfO₂(-111), with 2.3 terminal OH, 2.3 bridging OH and 2.3 H₂O per nm²", "note": "4f7/2 of surface Hf bonded to 6 O, and to Cl of the species; its sort is unchecked against measurements", "r²SCAN": 0.09, "HSE06": 0.09, "PBEsol": 0.09}], "agreement": {"margin": 0.1, "all methods": {"on_each_member's_sign": {"agree": 2, "disagree": 0, "too_close_to_tell": 1}, "on_each_pair's_order": {"agree": 0, "disagree": 0, "too_close_to_tell": 3}}, "HSE06 against r²SCAN": {"on_each_member's_sign": {"agree": 2, "disagree": 0, "too_close_to_tell": 1}, "on_each_pair's_order": {"agree": 0, "disagree": 0, "too_close_to_tell": 3}, "mean_difference": 0.0233, "mean_absolute_difference_as_percent_of_the_mean_size": 16.7, "mean_absolute_difference_in_changes_between_members_as_percent_of_their_mean_size": null}, "PBEsol against r²SCAN": {"on_each_member's_sign": {"agree": 2, "disagree": 0, "too_close_to_tell": 1}, "on_each_pair's_order": {"agree": 0, "disagree": 0, "too_close_to_tell": 3}, "mean_difference": -0.0167, "mean_absolute_difference_as_percent_of_the_mean_size": 11.9, "mean_absolute_difference_in_changes_between_members_as_percent_of_their_mean_size": null}}}]}